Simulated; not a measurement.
{"formula": "MgAg4Zn4", "space_group": "I4/mmm", "property": "phonon-limited electrical resistivity", "method": {"name": "Harmonic phonons and their coupling to the electrons by linear response in r²SCAN, without spin–orbit coupling, and then the Boltzmann equation, whose result our own script scales to the converged plasma energy", "program": "dft", "known_error": "In our tests it gave 0.35 to 1.6 times the measured resistivities of 37 compounds, and typically 0.85 times."}, "notes": ["Mg and Zn are ordered here on sites with like surroundings, over which a real sample may mix them at random. The resistivity is the ordered model's. Scattering by disorder is left out, and can far outweigh the phonons', so the disordered alloy's may be many times higher.", "The mesh of phonons stands for a supercell 12 Å wide. The electrons' smearing of 0.4 eV, with which the phonons were calculated, can hide a weak charge-density wave. For the sums over the Fermi surface, the phonons and their coupling were interpolated onto a much denser mesh.", "The resistivity that is given without an axis is the inverse of the conductivity's mean over directions, the mean free path is a mean too, and the plasma energy a root mean square.", "In our tests on 20 superconductors, λ in r²SCAN was typically 1.5 times the value inferred from experiment."], "caution": "Some of these results are doubtful; see the notes after them.", "values": {"resistivity_300K_microohm_cm": 6.0, "resistivity_by_axis_300K_microohm_cm": {"a": 6.4, "c": 5.3}, "resistivity_rise_300K_percent_per_K": 0.35, "resistivity_77K_microohm_cm": 1.2, "resistivity_of_8nm_wire_along_best_of_three_axes_300K_microohm_cm": 14, "current_weighted_mean_free_path_300K_nm": 16, "drude_lifetime_300K_fs": 11, "electronic_thermal_conductivity_by_wiedemann_franz_300K_W_per_m_K": 120, "plasma_energy_eV": 8.5, "plasma_energy_by_axis_eV": {"a": 8.2, "c": 9.0}, "root_mean_square_fermi_speed_1e6_m_per_s": 1.33, "states_of_both_spins_at_fermi_level_per_eV_per_atom": 0.25, "electron_phonon_coupling_lambda": 0.38, "transport_electron_phonon_coupling": 0.37, "phonon_energy_below_which_half_of_the_transport_coupling_lies_meV": 10, "phonon_energy_below_which_half_of_the_resistivity_at_77K_lies_meV": 9.8}, "structure": {"cell": {"a": 8.567, "c": 3.91}, "sites": [["Mg", "2a", 0, 0, 0], ["Ag", "8h", 0.3321, 0.3321, 0], ["Zn", "8i", 0.3428, 0, 0]], "relaxed_in": "r²SCAN", "starting_structure": "a calculated one from the Alexandria database"}, "ground_state": {"method": "r²SCAN", "program": "dft", "energy_above_hull_meV_per_atom": 32, "magnetic_order": "none"}, "notes_on_the_results": {"notes": ["In μΩ cm, the resistivity is 1207 times the transport coupling, λ_tr, over the square of the plasma energy in eV, times 0.98 for how fully 300 K excites the phonons, and times 0.98 for the rest: the current favours the states that scatter least, and the bands change within kT of the Fermi level. The rise with temperature and the value at 77 K are by Ziman's formula, which at 77 K lay 10 to 80% above the full Boltzmann equation in our tests.", "The wire is a square one along c, the best of three directions at right angles, whose walls scatter every electron diffusely. Wires in other directions may differ: in our two tests on cubic metals, they gave up to 7% more in NiAl, and about twice as much in ReO₃.", "The mean free path isn't scaled to the converged plasma energy, and its convergence with the mesh for the Fermi surface wasn't checked. With an eighth of the points on the mesh for the Fermi surface, the resistivity comes out within 1%, and the wire's differs by under 1%. The full mesh's density of states is within 3% of the converged one. The phonons' own mesh wasn't refined. The phonons were calculated directly at none of the wavevectors that would double the primitive cell, so an instability there could be missed."]}, "run_times": {"this_property": ["r²SCAN single point, 2 runs (9 atoms): 5 s (81 k-points) and 21 s (648 k-points) on 4 vCPUs (Intel Xeon).", "r²SCAN relaxation (9 atoms, 320 k-points, 2 steps): 14 s on 4 vCPUs (Intel Xeon).", "r²SCAN DFPT electron–phonon coupling with its ground state, Boltzmann resistivity and Eliashberg equations (9 atoms, 9×9×9 k-mesh, 3×3×3 q-mesh, 22×22×22 fine k- and q-mesh): 2.7 h on 60 vCPUs (Intel Xeon).", "Together these used 162 vCPU-hours."]}}